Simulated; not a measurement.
{"property": "binding energies and charge levels of a defect pair", "host": "wurtzite AlN", "formula": "AlN", "space_group": "P6_3mc", "defect": "Ca on a site of Al next to O on a site of N", "symbol": "Ca_Al–O_N", "method": "The defects' values and the gaps are calculated by DFT, and not measured. The main ones are the hybrid HSE06's, with PBE0's and r²SCAN's beside them where those were obtained. The program is the DFT code, a plane-wave PAW code, at 420 eV, with one mean-value k-point in each supercell. In every functional the cell is held at r²SCAN's lattice, and the host's sites and the distances between them are r²SCAN's. At each charge r²SCAN relaxed many starts in the small cell (sites, bonds made or broken, spins and random moves), and the best of those in the main cell. HSE06 then relaxed the best few at the charges that might be stable, with further starts where a carrier might settle on one atom. PBE0, whose gap is wider, relaxed HSE06's lowest states again. Charged cells have Kumagai and Oba's correction (Phys. Rev. B 89, 195205), by our own code, with the static permittivity. Band edges are the perfect crystal's in the same functional, a hybrid's from a coarse mesh plus r²SCAN's change to a fine one, and they aren't shifted to the measured gap. As a check of the size, r²SCAN's lowest structures were relaxed again in the large cell. There is no spin–orbit coupling, dispersion term or vibrational energy. Each run's spin is collinear and fixed. Open shells with no net spin were tried only on dangling bonds in a covalent crystal, or where some moments had turned over by themselves. Holes on separate anions were mostly tried only with parallel spins, so their net spin is undecided.", "known_error": "Against 60 measured levels of pairs, most of them in Si and none a deep one in an oxide, this method's HSE06 missed by 0.09 eV on average and by at most 0.42, so close levels or spins may be in the wrong order, and 14 of the 60 came out metastable or at or beyond a band's edge. Against 18 measured binding energies HSE06 missed by 0.21 eV on average and by at most 0.74, nearly always binding too strongly. Other functionals' values weren't checked against measurements. Levels in wide-gap oxides and nitrides are probably less sure, since they move with the share of exact exchange. The large cell moved about 95% of r²SCAN's levels and bindings by 0.09 eV or less, though it tends to move a layered host's further. Searching 61 defects again, with three times the random moves, found a lower state in HSE06 for 5 of them, by 0.2 to 0.5 eV, and at 7 of 183 stable charges.", "definitions": "The two parts are nearest neighbours of their kinds of site, and an interstitial lies beside its partner or on an atom beside it. A binding energy is the separate parts' energy less the pair's, so it's positive where they attract. At a fixed charge the parts share it in the cheapest way that their counted states allow, which may leave a hole (h⁺) or an electron (e⁻) to the crystal. At a given Fermi level each has its own stable charge, and electrons come and go at that level. A neutral defect is the lowest of its neutral state and its charged ones with their carriers given to the crystal, at the band's edge or self-trapped. Each charge has the lowest sites, shape and spin that were found for it, so a level may join states on unlike sites. Levels are thermodynamic. Stable charges, structures and unlabelled values are HSE06's. A level at or just beyond an edge is of a localised state, and may lie inside the real gap, above all where HSE06's is too narrow. Another functional's values are for the same charges, from its own valence band, and may lie outside its own gap. They're left out where no such state was obtained in it, or its lowest isn't counted. A state isn't counted if a carrier has over 30% of its weight spread on the far half of the atoms, so shallow, hydrogen-like levels are missing, and such a donor or acceptor shows as charged across the gap. Nor is one in which the host breaks down at an extreme charge, by joining its anions with more holes than the parts bring or by further atoms leaving their sites, though most that have a milder charge's shape do count, as do most pairs with v_O at +2. Such states weren't searched in full. A state's energy is its cell's less the perfect cell's, with its electrons exchanged at the valence band's top and no reservoir for its atoms. Its nearest atoms are in Å from its middle. An atom's moment is the spin in its share of the cell, which can be a neighbour's dangling bond's. A small v is a vacancy.", "notes_with_values_in_HSE06_unless_they_name_another_method": [], "band_gap_eV": {"HSE06": 5.6, "PBE0": 6.32, "r2SCAN": 4.88}, "binding_energies": {"at_fixed_charge": [{"reaction": "Ca_Al(0) + O_N(+1) → Ca_Al–O_N(+1)", "binding_eV": {"HSE06": 0.94, "PBE0": 0.93, "r2SCAN": 0.92, "r2SCAN_in_the_large_cell": 0.95}}, {"reaction": "Ca_Al(-1) + O_N(+1) → Ca_Al–O_N(0)", "binding_eV": {"HSE06": 1.45, "PBE0": 1.45, "r2SCAN": 1.45, "r2SCAN_in_the_large_cell": 1.43}}], "by_fermi_level_in_HSE06": [{"fermi_level": "the valence band's top", "reaction": "Ca_Al(+1) + O_N(+1) + e⁻ → Ca_Al–O_N(+1)", "binding_eV": {"HSE06": 0.47}}, {"fermi_level": "mid-gap", "reaction": "Ca_Al(-1) + O_N(+1) → Ca_Al–O_N(0)", "binding_eV": {"HSE06": 1.45}}, {"fermi_level": "the conduction band's bottom", "reaction": "Ca_Al(-1) + O_N(-1) → Ca_Al–O_N(0) + 2 e⁻", "binding_eV": {"HSE06": 0.53}}], "between_neutral_defects_in_HSE06": {"binding_eV": {"HSE06": 5.73}, "with_their_carriers_in_the_crystal": []}, "further_apart_in_r2SCAN": {"charge": 0, "about": "Some pairings beyond nearest neighbours, on the nearest pair's kinds of site, each relaxed once at its spin, with no search. A negative energy means that it's bound more strongly.", "pairings": [{"sites_apart_Å": 3.08, "energy_above_the_nearest_pair_eV": {"r2SCAN": 1.1}}, {"sites_apart_Å": 3.64, "energy_above_the_nearest_pair_eV": {"r2SCAN": 1.04}}, {"sites_apart_Å": 3.64, "energy_above_the_nearest_pair_eV": {"r2SCAN": 1.05}}, {"sites_apart_Å": 4.37, "energy_above_the_nearest_pair_eV": {"r2SCAN": 0.98}}, {"sites_apart_Å": 4.37, "energy_above_the_nearest_pair_eV": {"r2SCAN": 0.99}}]}}, "stable_charges_in_HSE06": [1, 0], "charge_transition_levels": [{"transition": "(+1/0)", "above_valence_band_eV": {"HSE06": 0.52, "PBE0": 0.89, "r2SCAN": 0.06, "r2SCAN_in_the_large_cell": 0.08}, "below_conduction_band_in_HSE06_eV": 5.08}], "levels_at_or_just_beyond_an_edge_in_HSE06": [{"transition": "(0/-2)", "above_valence_band_eV": {"HSE06": 5.8, "r2SCAN": 5.24}, "below_conduction_band_in_HSE06_eV": -0.2}], "parts_alone": {"Ca_Al": {"stable_charges_in_HSE06": [1, 0, -1], "charge_transition_levels": [{"transition": "(+1/0)", "above_valence_band_eV": {"HSE06": 0.46, "PBE0": 0.83, "r2SCAN": 0.04, "r2SCAN_in_the_large_cell": 0.06}, "below_conduction_band_in_HSE06_eV": 5.14}, {"transition": "(0/-1)", "above_valence_band_eV": {"HSE06": 1.03, "PBE0": 1.4, "r2SCAN": 0.59, "r2SCAN_in_the_large_cell": 0.57}, "below_conduction_band_in_HSE06_eV": 4.57}]}, "O_N": {"stable_charges_in_HSE06": [1, -1], "charge_transition_levels": [{"transition": "(+1/-1)", "above_valence_band_eV": {"HSE06": 5.14, "PBE0": 5.52, "r2SCAN": 4.61, "r2SCAN_in_the_large_cell": 4.62}, "below_conduction_band_in_HSE06_eV": 0.46}], "levels_of_metastable_charges_between": [{"transition": "(+1/0)", "above_valence_band_eV": {"HSE06": 5.31, "PBE0": 5.69, "r2SCAN": 4.69, "r2SCAN_in_the_large_cell": 4.69}, "below_conduction_band_in_HSE06_eV": 0.29}, {"transition": "(0/-1)", "above_valence_band_eV": {"HSE06": 4.97, "PBE0": 5.35, "r2SCAN": 4.53, "r2SCAN_in_the_large_cell": 4.54}, "below_conduction_band_in_HSE06_eV": 0.62}]}}, "states": [{"method": "HSE06", "charge": 3, "stable_for_fermi_levels_eV": null, "net_spin_μB": 1, "structure": "One O lies on a 4-fold site of N, with 3 Al at 1.88 to 1.91 Å and 1 Ca at 2.19 Å. One Ca lies on a 4-fold site of Al, with 1 O at 2.19 Å and 4 N at 2.21 to 2.82 Å. Those two atoms are 2.19 Å apart. Its largest moments, in μB, are 0.72 on N, -0.72 on N and 0.69 on N. With opposed moments it may be a broken-symmetry stand-in, in which case the true spin state and the gaps to other spins may differ.", "energy_eV": {"HSE06": -1460.882}, "of_which_Kumagai_Oba_correction_eV": 1.957}, {"method": "HSE06", "charge": 2, "stable_for_fermi_levels_eV": null, "net_spin_μB": 2, "structure": "One O lies 0.31 Å from a 4-fold site of N, with 3 Al at 1.88 to 1.90 Å and 1 Ca at 2.20 Å. One Ca lies on a 4-fold site of Al, with 1 O at 2.20 Å and 4 N at 2.21 to 2.79 Å. Those two atoms are 2.20 Å apart. Its largest moments, in μB, are 0.74 on N, 0.74 on N and 0.11 on Ca.", "energy_eV": {"HSE06": -1461.464}, "of_which_Kumagai_Oba_correction_eV": 0.937}, {"method": "HSE06", "charge": 1, "stable_for_fermi_levels_eV": [0.0, 0.52], "net_spin_μB": 1, "structure": "One O lies 0.34 Å from a 4-fold site of N, with 3 Al at 1.87 to 1.89 Å and 1 Ca at 2.20 Å. One Ca lies on a 4-fold site of Al, with 4 N at 2.16 to 2.86 Å and 1 O at 2.20 Å. Those two atoms are 2.20 Å apart. Its largest moments, in μB, are 0.75 on N.", "energy_eV": {"HSE06": -1461.506}, "of_which_Kumagai_Oba_correction_eV": 0.272, "nearest_atoms": ["O 0.90 -0.57 -0.30", "Ca -0.90 0.57 0.30", "Al 2.27 0.47 0.42", "Al 0.67 -2.29 0.41", "Al 0.69 -0.45 -2.18", "N -2.68 -0.52 -0.25", "N -0.93 0.50 2.52", "N -0.94 2.70 -0.32"], "next_state_found": {"method": "HSE06", "higher_by_eV": {"HSE06": 0.06}, "net_spin_μB": 1, "structure": "One O lies 0.36 Å from a 4-fold site of N, with 3 Al at 1.87 to 1.90 Å and 1 Ca at 2.20 Å. One Ca lies on a 4-fold site of Al, with 3 N at 2.16 to 2.28 Å and 1 O at 2.20 Å. Those two atoms are 2.20 Å apart. Its largest moments, in μB, are 0.71 on N."}}, {"method": "HSE06", "charge": 0, "stable_for_fermi_levels_eV": [0.52, 5.6], "net_spin_μB": 0, "structure": "One O lies 0.38 Å from a 4-fold site of N, with 3 Al at 1.87 to 1.89 Å and 1 Ca at 2.21 Å. One Ca lies on a 4-fold site of Al, with 4 N at 2.18 to 2.92 Å and 1 O at 2.21 Å. Those two atoms are 2.21 Å apart.", "energy_eV": {"HSE06": -1460.988}, "of_which_Kumagai_Oba_correction_eV": 0, "nearest_atoms": ["O 0.91 -0.53 -0.33", "Ca -0.91 0.53 0.33", "Al 0.66 -2.23 0.39", "Al 2.25 0.54 0.39", "Al 0.66 -0.38 -2.20", "N -2.74 -0.48 -0.28", "N -0.96 2.62 -0.28", "N -0.95 0.55 2.56"], "next_state_found": {"method": "HSE06", "higher_by_eV": {"HSE06": 0.24}, "net_spin_μB": 0, "structure": "One Ca lies on a 4-fold site of Al, with 3 N at 2.17 to 2.18 Å and 1 O at 2.24 Å. One O lies 0.30 Å from a 4-fold site of N, with 3 Al at 1.89 Å and 1 Ca at 2.24 Å. Those two atoms are 2.24 Å apart."}}, {"method": "HSE06", "charge": -1, "stable_for_fermi_levels_eV": null, "net_spin_μB": 1, "structure": "One O lies 0.47 Å from a 4-fold site of N, with 3 Al at 1.81 to 1.96 Å and 1 Ca at 2.24 Å. One Ca lies on a 4-fold site of Al, with 3 N at 2.20 to 2.26 Å and 1 O at 2.24 Å. Those two atoms are 2.24 Å apart. Its largest moments, in μB, are 0.28 on Al and 0.18 on Ca.", "energy_eV": {"HSE06": -1455.139}, "of_which_Kumagai_Oba_correction_eV": 0.114}, {"method": "HSE06", "charge": -2, "stable_for_fermi_levels_eV": null, "net_spin_μB": 0, "structure": "One O lies 0.64 Å from a 4-fold site of N, with 3 Al at 1.71 to 1.95 Å and 1 Ca at 2.23 Å. One Ca lies on a 4-fold site of Al, with 3 N at 2.21 to 2.29 Å and 1 O at 2.23 Å. Those two atoms are 2.23 Å apart.", "energy_eV": {"HSE06": -1449.384}, "of_which_Kumagai_Oba_correction_eV": 0.618}], "search": {"charges_tried": [-2, -1, 0, 1, 2, 3, 4], "r2SCAN_relaxations_in_the_small_cell": 347, "r2SCAN_relaxations_in_the_main_cell": 29, "HSE06_relaxations": 22}, "host_crystal": {"lattice": "relaxed in r²SCAN", "primitive_cell_Å": ["3.1066 0.0000 0.0000", "-1.5533 2.6904 0.0000", "0.0000 0.0000 4.9785"], "atoms_Å": ["Al 0.0000 1.7936 0.0010", "Al 1.5533 0.8968 2.4902", "N 0.0000 1.7936 1.9008", "N 1.5533 0.8968 4.3900"], "static_permittivity_in_r2SCAN_xx_yy_zz": [7.7, 7.7, 9.1], "supercells": {"small": {"atoms": 72, "nearest_image_Å": 9.6}, "main": {"atoms": 160, "nearest_image_Å": 12.4, "matrix": [[-4, 0, 0], [1, -2, 2], [2, 5, 0]], "k_point": [0.188, 0.145, 0.25]}, "large": {"atoms": 320, "nearest_image_Å": 15.9}}}, "run_times": ["search of many r²SCAN relaxations, four at a time, in the small cell, 11 runs (72 atoms): 495 to 908 s each on 16 vCPUs (AMD EPYC).", "r²SCAN relaxation, in the main cell, 35 runs: 26 to 253 s each on 8 vCPUs (AMD EPYC).", "HSE06 band edges, in the primitive cell (4 atoms): 8 s on 32 vCPUs (AMD EPYC).", "r²SCAN band edges, in the primitive cell, 2 runs (4 atoms): 6 to 10 s each on 32 vCPUs (AMD EPYC).", "HSE06 relaxation, in the main cell, 23 runs: 5 to 11 s each on one H100.", "r²SCAN relaxation, in the large cell: 29 s on 32 vCPUs (AMD EPYC).", "r²SCAN relaxation, in the large cell, 3 runs: 4 to 7 s each on one H100.", "PBE0 relaxation, in the main cell, 4 runs: 4 to 7 s each on one H100.", "PBE0 band edges, in the primitive cell (4 atoms): 9 s on 32 vCPUs (AMD EPYC)."]}